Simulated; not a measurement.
{"formula": "AlVTe2O8", "space_group": "P2_1/c", "property": "one free layer's structure and bands, and the energy to peel it off the crystal", "method": {"name": "r²SCAN+rVV10, with HSE06 for the gap that is marked so", "program": "dft", "known_error": "In our tests its exfoliation energies lay within the wide scatter of measurements for three crystals and 35% under the one measurement for a fourth, the gaps of 11 monolayers were on average a fifth narrower than tunnelling spectra give on a substrate (which itself narrows them), and the ionisation energies of three dichalcogenides were within 0.15 eV of the usual values on a substrate, so that with the narrow gaps their affinities came out 0.4 to 0.6 eV too large, while wide-gap BN's ionisation energy was 1.5 eV too small. Those tests were all without HSE06."}, "notes": ["The layer's other figures leave out spin–orbit coupling.", "The shortest contact between the crystal's layers is Te–O.", "The layer was relaxed with about 14 Å of vacuum between its images, keeping its symmetry, and wasn't tested for distortions or unstable vibrations. Its cell is converged to about 0.3% by its stress, with any steps made between relaxations in fixed cells.", "The space group and the ground state are the bulk crystal's, as are the sizes of the errors in the later notes, though their warnings about the method hold for the layer too.", "The remaining notes are on the crystal's structure and ground state.", "In our tests on thirteen oxides of pentavalent V, the gap in r²SCAN was from 13% narrower than the measured one to 30% wider, and more often wider."], "caution": "Some of these results are doubtful; see the notes after them.", "values": {"exfoliation_energy_meV_per_Å2": 35.1, "exfoliation_energy_meV_per_atom": 62, "layer_band_gap_eV": 3.39, "layer_gap_is_direct": true, "layer_valence_top_at": "Γ", "layer_conduction_bottom_at": "Γ", "layer_band_gap_hse06_eV": 4.53, "layer_band_gap_with_spin_orbit_eV": 3.38, "layer_ionisation_energy_eV": 7.57, "layer_electron_affinity_eV": 4.18, "layer_magnetic_order": "none", "layer_thickness_between_outermost_nuclei_Å": 6.41, "layer_strain_when_freed_percent": {"least": -0.3, "greatest": -0.1}, "layer_spacing_in_the_crystal_Å": 7.21, "shortest_contact_between_layers_Å": 2.7}, "structure": {"free_layer": {"layer_group_in_its_standard_setting": "p2_1/b11", "cell": {"a": 4.784, "b": 17.553, "gamma": 90.0}, "columns": ["element", "x", "y", "height_Å"], "atoms": [["Al", 0.7342, 0.1728, -0.074], ["Al", 0.7658, 0.6728, -0.074], ["Al", 0.2342, 0.3272, 0.074], ["Al", 0.2658, 0.8272, 0.074], ["V", 0.7114, 0.3799, -1.977], ["V", 0.7885, 0.8799, -1.977], ["V", 0.2114, 0.1201, 1.977], ["V", 0.2886, 0.6201, 1.977], ["Te", 0.2483, 0.7197, -2.408], ["Te", 0.2517, 0.2197, -2.408], ["Te", 0.1668, 0.035, -1.472], ["Te", 0.3332, 0.535, -1.472], ["Te", 0.6668, 0.465, 1.472], ["Te", 0.8332, 0.965, 1.472], ["Te", 0.7483, 0.7803, 2.408], ["Te", 0.7518, 0.2803, 2.408], ["O", 0.6351, 0.8393, -3.207], ["O", 0.8649, 0.3393, -3.207], ["O", 0.0982, 0.1154, -2.702], ["O", 0.4018, 0.6154, -2.702], ["O", 0.5914, 0.4736, -2.457], ["O", 0.9086, 0.9736, -2.457], ["O", 0.5702, 0.1748, -1.698], ["O", 0.9298, 0.6748, -1.698], ["O", 0.086, 0.8233, -1.594], ["O", 0.414, 0.3233, -1.594], ["O", 0.0552, 0.2324, -0.738], ["O", 0.4448, 0.7324, -0.738], ["O", 0.5642, 0.8843, -0.664], ["O", 0.9358, 0.3843, -0.664], ["O", 0.5965, 0.5725, -0.247], ["O", 0.9035, 0.0725, -0.247], ["O", 0.0965, 0.9275, 0.247], ["O", 0.4035, 0.4275, 0.247], ["O", 0.0642, 0.6157, 0.664], ["O", 0.4358, 0.1157, 0.664], ["O", 0.5552, 0.2676, 0.738], ["O", 0.9448, 0.7676, 0.738], ["O", 0.586, 0.6767, 1.594], ["O", 0.914, 0.1767, 1.594], ["O", 0.0702, 0.3252, 1.698], ["O", 0.4298, 0.8252, 1.698], ["O", 0.0914, 0.0264, 2.457], ["O", 0.4086, 0.5264, 2.457], ["O", 0.5982, 0.3846, 2.702], ["O", 0.9018, 0.8847, 2.702], ["O", 0.1351, 0.6607, 3.207], ["O", 0.3649, 0.1607, 3.207]], "relaxed_in": "r²SCAN+rVV10"}, "bulk_crystal": {"cell": {"a": 7.846, "b": 4.8, "c": 17.574, "beta": 113.23}, "sites": [["Al", "4e", 0.011, 0.2498, 0.1758], ["V", "4e", 0.2766, 0.2272, 0.4288], ["Te", "4e", 0.205, 0.6723, 0.0675], ["Te", "4e", 0.3339, 0.7373, 0.7796], ["O", "4e", 0.0332, 0.0798, 0.5796], ["O", "4e", 0.0989, 0.0449, 0.9008], ["O", "4e", 0.0991, 0.5689, 0.2501], ["O", "4e", 0.2226, 0.5675, 0.8624], ["O", "4e", 0.2342, 0.0769, 0.2148], ["O", "4e", 0.3335, 0.1094, 0.5336], ["O", "4e", 0.3738, 0.6116, 0.1795], ["O", "4e", 0.4522, 0.1234, 0.9196]], "relaxed_in": "r²SCAN+rVV10", "starting_structure": "a measured one from the Crystallography Open Database"}}, "ground_state": {"method": "r²SCAN+rVV10", "program": "dft", "energy_above_hull_meV_per_atom": 1, "magnetic_order": "none"}, "notes_on_the_results": {"notes": ["Where the edges lie is less sure than the gap, since other valleys may come close.", "In HSE06, by the DFT code, at the same positions and without spin–orbit coupling, the layer's gap is 4.53 eV, direct or nearly so. The crystal's gap in HSE06 is 3.94 eV.", "In the DFT code's r²SCAN+rVV10, the layer's gap is 3.38 eV with spin–orbit coupling and 3.39 eV without."]}, "run_times": {"this_property": ["r²SCAN+rVV10 single point, 6 runs (48 atoms): from 14 s (40 k-points) to 26 s (10 k-points, cell with vacuum) on 16 vCPUs (AMD EPYC), summing to 1.9 min.", "r²SCAN+rVV10 relaxation in a fixed cell, 4 runs (48 atoms, 10 k-points, cell with vacuum): from 32 s (6 steps) to 52 s (9 steps) on 16 vCPUs (AMD EPYC), summing to 2.9 min.", "r²SCAN+rVV10 single point with band energies, 4 runs (48 atoms, cell with vacuum): from 22 s (6 k-points, bands at 10 k-points) to 49 s (10 k-points, bands at 24 k-points) on 16 vCPUs (AMD EPYC), summing to 2.2 min.", "HSE06 single point with band energies, 2 runs (48 atoms): 49 s (18 k-points, bands at 4 k-points) and 50 s (4 k-points, bands at 1 k-point, cell with vacuum) on 32 vCPUs (AMD EPYC).", "r²SCAN+rVV10+SOC single point with band energies (48 atoms, 4 k-points, bands at 10 k-points, cell with vacuum): 59 s on 16 vCPUs (AMD EPYC).", "Together these used 3.0 vCPU-hours."]}}